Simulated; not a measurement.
{"formula": "Co6ZnAl5", "space_group": "Cmmm", "property": "altermagnetism and spin splitting", "method": {"name": "r²SCAN", "program": "dft", "known_error": "Its classing of a given order agreed with a second analysis for all 137 antiferromagnets in our tests, so it is as sure as the calculated order and structure."}, "notes": ["The remaining notes are on the crystal's structure and ground state.", "r²SCAN puts the magnetic metals Cr, Fe and Co too low in energy beside many of their compounds, so one that has been made can seem unstable, most of all where that element is among its competing phases."], "caution": "The crystal's structure or ground state is in some doubt; see the notes after the results.", "values": {"is_altermagnet": false, "largest_spin_moment_within_a_sphere_μB": 0.2}, "structure": {"cell": {"a": 3.997, "b": 11.994, "c": 5.645}, "sites": [["Co", "4k", 0, 0, 0.2529], ["Co", "8n", 0, 0.3322, 0.2507], ["Zn", "2b", 0.5, 0, 0], ["Al", "2c", 0.5, 0, 0.5], ["Al", "4i", 0, 0.1657, 0], ["Al", "4j", 0, 0.1669, 0.5]], "relaxed_in": "r²SCAN", "starting_structure": "a calculated one from the Alexandria database"}, "ground_state": {"method": "r²SCAN", "program": "dft", "energy_above_hull_meV_per_atom": 28, "magnetic_order": "antiferromagnetic", "kind_of_order_is_decided_in_this_method": false}, "notes_on_the_results": {"notes": ["In the calculated order, spins are opposed in all of the Co1–Co1 pairs at 2.79 Å and in 1/3 of the Co2–Co2 pairs at 2.81 Å. An element's sites are numbered as they come in the structure. The real crystal's pattern can be another.", "It isn't an altermagnet, since an inversion takes one spin's atoms to the other's, which makes the two spins' bands the same at every k-point. None of the orders that were searched is one.", "The remaining notes are on the crystal's structure and ground state.", "The magnetic order is undecided, since the lowest states are too close to rank with confidence. DFT often gives a metal weak moments that the real one lacks, so this one's may not be real."]}}